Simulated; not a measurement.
{"film": "amorphous In₂O₃", "gas": "HF", "bond": "In–O", "reaction": "In–O + HF → In–F + H–O", "method": "Plane-wave PAW DFT in VASP 6.6.1, at Γ, in fixed periodic cells with one molecule and no spin. The learned potential PET-MAD, with D3(BJ), proposed paths from each bond's roomiest sides, chose the bonds that DFT repeats, and chose the optimiser's steps. r²SCAN+rVV10 converged every minimum and saddle on its own forces at 400 eV, and relaxed down both sides of each saddle. Vibrations, and the energies that an outcome or a doubt quotes, are also at those settings. The other energies are single points at those structures, at 600 eV and with harder PAW datasets for most non-metals, in r²SCAN+rVV10, r²SCAN, rev-vdW-DF2 and PBE0-D3(BJ), of which the last three may prefer other structures. The top and the products were also tried as a triplet and with opposed spins, in r²SCAN+rVV10.", "cells": "The film is modelled by 6 periodic cells, with no surface, which were chosen from 8 for a low energy and a wide gap. First the learned potential PET-MAD-S 1.6 quenched them from the melt at a median of about 60 K/ps, with springs to keep hot anions from pairing. r²SCAN, in an earlier build of our DFT code, then aged each by keeping whichever of over 100 local disturbances lowered it, and r²SCAN+rVV10 relaxed it to zero stress. This record uses 3 of them, with their atoms relaxed again in VASP.", "atoms_in_a_cell": {"In": 42, "O": 63}, "check_against_measurements": "These reactions missed our check against the literature, which is thin, and covers only H₂O and H₂ at Si–O, Ge–O, Si–Si and Si–N. With zero-point energies, r²SCAN+rVV10's lowest energies of reaction were 0.5 to 1.6 eV under four measured enthalpies, in silica, a sodium silicate and amorphous silicon, with one sign right. That mean error of 1.1 eV, or 530% of their size, misses both our first mark of 35% and the looser 0.3 eV that replaced it. Looking afterwards, we found each measured value between our lowest and typical ones, so these quickly made cells' most strained bonds are probably weaker than those that such measurements see. Only two of three measured orders were right, as H₂ came out harder to free from silicon than from its nitride. Two barriers met their mark of 25% on average, which says little: H₂'s release from silicon was 36% too high, and SiO₂'s typical barrier for H₂O matched a value that a model only extrapolates from the growth of cracks.", "known_errors": "In 14 such reactions of small molecules, all four functionals put the top too low against CCSD(T), by 0.16 to 0.23 eV on average (12 to 18%). So their agreement doesn't bound the error, and a rate may be 10³ to 10⁴ times too high at 25 °C, though tunnelling would raise the true one. Their energies of reaction were 0.03 to 0.05 eV off (4 to 8%). At 26 bonds in films, none of them a sulphide or selenide, our second DFT code agreed in r²SCAN+rVV10 to about 0.01 eV (1 to 2%). So did a 2×2×2 mesh, but for In₂O₃ and silicon's Si–Si, where it was 0.05 to 0.08 eV higher (3 to 13%). The search can miss the molecule's lowest pose near a bond, which leaves a barrier too low. The rest is by the learned potential. In a cell twice as wide, tops moved by 0.05 eV on average (3%) and products by 0.08 eV (13%), mostly down. The choice of random bonds leaves a typical value unsure by about 0.2 eV (11% of a top, and 27% of an energy of reaction), and a lowest value depends on these cells' few most strained bonds. The search is less sure in a film with a metal. In three of six such cases, twice the effort found a top or products 0.3 to 0.4 eV lower (about half the lowest values' mean size). It moved medians by up to 0.4 eV (45% of their mean size) for H₂O, and by up to 1.9 eV (160%) for HBr in Al₂O₃, so a large molecule's typical values in a dense film mean little.", "definitions": "The molecule H–Y splits across one of the film's bonds M–X, to give M–Y and X–H. Here M is In, X is O, and Y is the molecule's F. At a metal, Y usually ends among several cations, of which M is only one and needn't be the nearest, so a film's different bonds can give much the same products. Energies over the free gas include the strain of making room in a cell of fixed volume, which a surface would spare, and which can outweigh the bonds' own energies in a dense film or for a large molecule. The molecule reacts alone, inside the film. A second molecule, a surface, a charge or a radical can lower the barrier greatly. Other reactions, as where H goes to an atom that isn't bonded to M, weren't searched, and may be easier or end lower. These products too may lie lower once they have moved further apart. The top is the path's highest saddle, and the barrier counts from the lowest minimum found before it, which is usually the intact molecule near the bond or bound to M. Its way through the film to that minimum isn't included, and may be the slower step. The potential also proposed other forms of the molecule and of the products near the path's two ends, and the ways between those and the path weren't followed. The energy of reaction is that of the products' lowest form found. Where the film relaxed lower once the gas was taken away, energies count from that. Rates are for one bond, by harmonic transition-state theory, with no tunnelling or back reaction. Only the molecule, M, X and X's own H vibrate, none more softly than 60 cm⁻¹. A prefactor goes with the barrier as given, and so holds the zero-point term. The rate at 1 bar is the rate once there times the chance that a molecule is there, in equilibrium with an ideal gas, and free energies have each gas at 1 bar. The film needn't last at these temperatures.", "search": "The cells have 700 such bonds. The potential searched 24 at random, and 24 more whose tops or products were their cell's lowest in a quicker look at the rest. At the random ones it found the molecule falling apart once it was put there at 16, products that didn't last at 5 and the molecule splitting at another bond first at 3. Those counts aren't DFT's.", "summary_eV": {"the lowest top over the free gas": {"note": "Of the 6 bonds studied, the molecule falls apart with no barrier once it's put there at 4 and falls apart from a start with the bond already open at 2."}, "the barrier at the bond with the lowest top": {"note": "Of the 6 bonds studied, the molecule falls apart with no barrier once it's put there at 4 and falls apart from a start with the bond already open at 2."}, "the lowest energy of reaction": {"r²SCAN+rVV10": -1.45, "r²SCAN": -1.23, "rev-vdW-DF2": -1.06, "PBE0-D3(BJ)": -1.24, "note": "M and X stay bonded."}, "a typical top over the free gas": {"note": "Of the 3 typical bonds studied, the molecule falls apart with no barrier once it's put there at 2 and falls apart from a start with the bond already open at 1."}, "a typical barrier": {"note": "None is given at a metal, where it would mostly measure dragging a bound molecule from another cation to a crowded bond."}, "a typical energy of reaction": {"r²SCAN+rVV10": -0.16, "r²SCAN": 0.05, "rev-vdW-DF2": 0.27, "PBE0-D3(BJ)": -0.04, "note": "It's over 3 bonds. M and X stay bonded at 1 of them."}}, "methods_agree_on": {"the sign of the lowest energy of reaction": true, "the sign of a typical energy of reaction": false, "the order of their energies of reaction": true}, "bonds": [{"cell": 1, "atoms_M_and_X": [18, 82], "chosen_for": "being typical", "outcome": "Once put beside the bond, the molecule falls apart with no barrier. It was let go from a structure that the potential had relaxed with the molecule held together, which is no minimum, and which r²SCAN+rVV10 at 400 eV puts about 1.7 eV over the free gas. M and X stay bonded in the products.", "over_the_free_gas_and_the_bare_film_eV": {"products": {"r²SCAN+rVV10": -0.09, "r²SCAN": 0.14, "rev-vdW-DF2": 0.26, "PBE0-D3(BJ)": 0.12}}, "r²SCAN+rVV10": {"zero-point_energies_to_add_eV": {"products": 0.1}, "bare_film": {"M's_neighbours_Å": "O 2.14, O 2.17, O 2.18, O 2.20, O 2.20, O 2.22", "X's_neighbours_Å": "In 2.07, In 2.08, In 2.14", "angles_at_X_from_M_degrees": [100, 118], "distances_Å": {"M–X": 2.14}, "Bader_charges": {"M": 1.94, "X": -1.28}, "gap_at_Γ_eV": {"r²SCAN+rVV10": 1.13, "PBE0-D3(BJ)": 2.84}}, "products": {"distances_Å": {"M–X": 2.21, "M–Y": 2.47, "Y–H": 2.51, "X–H": 1.02}, "Bader_charges": {"M": 1.98, "X": -1.31, "Y": -0.81, "H": 0.65}, "Y's_neighbours_Å": "In 2.13, In 2.34, In 2.47, In 2.51", "other_bonds_changed": {"made": {"In–O": 5, "In–F(Y)": 2}, "parted": {"In–O": 6}}, "gap_at_Γ_eV": {"r²SCAN+rVV10": 1.0, "PBE0-D3(BJ)": 2.73}}, "atoms_about_M_in_the_products_Å": "In(M) 0.00 0.00 0.00; O -1.33 0.95 -1.44; O -0.40 -1.84 -1.12; O -1.95 -0.39 0.94; O(X) 0.30 1.44 1.66; O 1.44 1.28 -1.11; O 0.71 -1.68 1.32; F(Y) 2.34 0.16 0.78; H(H) 0.72 1.02 2.49; In 1.81 2.61 0.69; In 3.28 -0.08 -1.35; In 2.46 -1.04 2.54; In -1.08 2.99 2.24; O 0.15 4.01 0.53; O 1.43 0.46 3.78; O -1.97 1.66 3.58; O 4.81 -0.10 -0.01; O 3.93 0.58 2.76; O 2.40 3.41 2.63; In -0.16 0.24 5.08; In 2.99 1.97 4.17", "rates": {"25 °C": {"free_energy_of_reaction_eV": 0.44}, "400 °C": {"free_energy_of_reaction_eV": 1.04}, "900 °C": {"free_energy_of_reaction_eV": 1.82}}}}, {"cell": 1, "atoms_M_and_X": [23, 76], "chosen_for": "a low top", "no_result": "r²SCAN+rVV10 gave no result here. The products didn't come to rest."}, {"cell": 2, "atoms_M_and_X": [16, 43], "chosen_for": "a low top", "outcome": "Once put beside the bond, the molecule falls apart with no barrier. It was let go from a structure that the potential had relaxed with the molecule held together, which is no minimum, and which r²SCAN+rVV10 at 400 eV puts about 0.2 eV over the free gas. M and X stay bonded in the products.", "over_the_free_gas_and_the_bare_film_eV": {"products": {"r²SCAN+rVV10": -1.07, "r²SCAN": -0.85, "rev-vdW-DF2": -0.74, "PBE0-D3(BJ)": -0.8}}, "r²SCAN+rVV10": {"zero-point_energies_to_add_eV": {"products": 0.11}, "bare_film": {"M's_neighbours_Å": "O 2.08, O 2.13, O 2.13, O 2.17, O 2.24", "X's_neighbours_Å": "In 2.08, In 2.11, In 2.13", "angles_at_X_from_M_degrees": [118, 119], "distances_Å": {"M–X": 2.08}, "Bader_charges": {"M": 1.93, "X": -1.27}, "gap_at_Γ_eV": {"r²SCAN+rVV10": 1.03, "PBE0-D3(BJ)": 2.79}}, "products": {"distances_Å": {"M–X": 2.18, "M–Y": 2.28, "Y–H": 2.66, "X–H": 1.01}, "Bader_charges": {"M": 1.99, "X": -1.32, "Y": -0.81, "H": 0.64}, "Y's_neighbours_Å": "In 2.28, In 2.36, In 2.42", "other_bonds_changed": {"made": {"In–O": 1, "In–F(Y)": 2}, "parted": {"In–O": 1}}, "gap_at_Γ_eV": {"r²SCAN+rVV10": 1.17, "PBE0-D3(BJ)": 2.9}}, "atoms_about_M_in_the_products_Å": "In(M) 0.00 0.00 0.00; O 0.58 1.26 1.61; O -2.12 -0.19 -0.03; O(X) 0.43 1.48 -1.54; O 0.88 -1.35 -1.50; O 0.50 -1.79 1.23; F(Y) 2.24 -0.24 0.29; H(H) 1.45 1.50 -1.55; O -1.84 2.55 0.06; In 1.83 -0.85 2.60; In 2.09 -2.56 -0.11; In 2.55 -0.65 -2.61; In -0.37 1.01 -3.63; O 3.03 1.32 -1.92; In -0.37 3.55 -1.46; O 3.40 -2.17 1.57; O 3.81 -1.74 -1.27; O 4.17 0.98 1.25; O -1.24 3.00 -3.32; In 4.85 -0.91 0.60; O 1.52 4.32 -2.16; O 1.38 2.36 -4.39; In 2.99 3.06 -3.17", "rates": {"25 °C": {"free_energy_of_reaction_eV": -0.55}, "400 °C": {"free_energy_of_reaction_eV": 0.05}, "900 °C": {"free_energy_of_reaction_eV": 0.82}}}, "doubts": ["It isn't known whether the film goes back to what it was once the gas is taken away."]}, {"cell": 2, "atoms_M_and_X": [30, 51], "chosen_for": "low products", "outcome": "Once put beside the bond, the molecule falls apart with no barrier. It was let go from a structure that the potential had relaxed with the molecule held together, which is no minimum, and which r²SCAN+rVV10 at 400 eV puts about 0.4 eV over the free gas. The products' lowest form is 0.86 eV under the path's own end. M and X stay bonded in the products.", "over_the_free_gas_and_the_bare_film_eV": {"products": {"r²SCAN+rVV10": -1.45, "r²SCAN": -1.23, "rev-vdW-DF2": -1.06, "PBE0-D3(BJ)": -1.24}}, "r²SCAN+rVV10": {"zero-point_energies_to_add_eV": {"products": 0.09}, "bare_film": {"M's_neighbours_Å": "O 2.05, O 2.10, O 2.12, O 2.19, O 2.21", "X's_neighbours_Å": "In 2.05, In 2.08, In 2.10", "angles_at_X_from_M_degrees": [100, 141], "distances_Å": {"M–X": 2.05}, "Bader_charges": {"M": 1.89, "X": -1.27}, "gap_at_Γ_eV": {"r²SCAN+rVV10": 1.03, "PBE0-D3(BJ)": 2.79}}, "products": {"distances_Å": {"M–X": 2.28, "M–Y": 2.13, "Y–H": 3.48, "X–H": 1.04}, "Bader_charges": {"M": 1.97, "X": -1.32, "Y": -0.81, "H": 0.64}, "Y's_neighbours_Å": "In 2.13, In 2.44, In 2.52", "other_bonds_changed": {"made": {"In–O": 1, "In–F(Y)": 1}, "parted": {"In–O": 2}}, "gap_at_Γ_eV": {"r²SCAN+rVV10": 1.03, "PBE0-D3(BJ)": 2.78}}, "atoms_about_M_in_the_products_Å": "In(M) 0.00 0.00 0.00; O -0.05 1.65 -1.26; F(Y) 0.52 -1.71 -1.15; O 2.16 -0.16 0.07; O -0.55 -1.23 1.70; O -1.01 1.41 1.32; O(X) -1.76 -0.71 -1.27; H(H) -2.77 -0.59 -1.03; In 0.41 -2.99 1.02; In -1.56 1.06 -2.60; In 2.95 -1.77 -1.34; O 2.53 -0.28 -2.72; In -1.90 -2.76 -2.06; O -0.73 -3.92 -0.67; O 2.05 -3.49 -0.22; O -2.98 2.28 -1.54; O -4.21 -0.61 -0.98; O -0.64 -2.40 -3.69; O 2.01 -2.97 -3.05; In 0.99 -4.41 -1.93; O -3.51 -3.35 -0.80; O -3.12 0.33 -3.81; In -4.61 -1.99 0.54; In -4.81 1.41 -0.81; In -4.93 -1.07 -2.97", "rates": {"25 °C": {"free_energy_of_reaction_eV": -0.94}, "400 °C": {"free_energy_of_reaction_eV": -0.33}, "900 °C": {"free_energy_of_reaction_eV": 0.45}}}}, {"cell": 2, "atoms_M_and_X": [42, 88], "chosen_for": "being typical", "outcome": "With the bond already open, the molecule falls apart. It was let go from a structure that the potential had relaxed with the molecule held together, which is no minimum, and which r²SCAN+rVV10 at 400 eV puts about 1.5 eV over the free gas. ", "over_the_free_gas_and_the_bare_film_eV": {"products": {"r²SCAN+rVV10": -0.09, "r²SCAN": 0.12, "rev-vdW-DF2": 0.26, "PBE0-D3(BJ)": 0.14}}, "r²SCAN+rVV10": {"zero-point_energies_to_add_eV": {"products": 0.11}, "bare_film": {"M's_neighbours_Å": "O 2.06, O 2.12, O 2.13, O 2.18, O 2.25, O 2.41", "X's_neighbours_Å": "In 2.16, In 2.18, In 2.18, In 2.20", "angles_at_X_from_M_degrees": [102, 104, 128], "distances_Å": {"M–X": 2.18}, "Bader_charges": {"M": 1.93, "X": -1.27}, "gap_at_Γ_eV": {"r²SCAN+rVV10": 1.03, "PBE0-D3(BJ)": 2.79}}, "products": {"distances_Å": {"M–X": 3.27, "M–Y": 2.3, "Y–H": 2.28, "X–H": 1.0}, "Bader_charges": {"M": 1.92, "X": -1.3, "Y": -0.81, "H": 0.64}, "Y's_neighbours_Å": "In 2.28, In 2.30, In 2.35", "other_bonds_changed": {"made": {"In–O": 4, "In–F(Y)": 2, "In(M)–O": 1}, "parted": {"In–O": 2, "In(M)–O": 1}}, "gap_at_Γ_eV": {"r²SCAN+rVV10": 0.88, "PBE0-D3(BJ)": 2.67}}, "atoms_about_M_in_the_products_Å": "In(M) 0.00 0.00 0.00; O -0.69 -1.86 0.58; O 0.58 0.36 1.98; O 0.47 0.12 -2.06; O 0.00 2.13 -0.13; O -2.24 0.45 0.15; F(Y) 2.26 0.38 0.11; H(H) 1.76 -0.87 -1.73; O(X) 2.53 -1.46 -1.47; In -0.45 -1.05 -3.57; In 3.42 -1.45 0.80; O 3.24 1.75 -1.83; In 4.04 1.91 0.28; In 2.00 -3.45 -2.16; O 4.30 0.26 1.56; O 1.29 -2.19 -3.83; In 4.17 -0.17 -2.05; O 4.92 -1.88 -0.55", "rates": {"25 °C": {"free_energy_of_reaction_eV": 0.44}, "400 °C": {"free_energy_of_reaction_eV": 1.03}, "900 °C": {"free_energy_of_reaction_eV": 1.79}}}}, {"cell": 3, "atoms_M_and_X": [17, 70], "chosen_for": "a low top", "outcome": "With the bond already open, the molecule falls apart. It was let go from a structure that the potential had relaxed with the molecule held together, which is no minimum, and which r²SCAN+rVV10 at 400 eV puts about 0.3 eV over the free gas. ", "over_the_free_gas_and_the_bare_film_eV": {"products": {"r²SCAN+rVV10": -0.79, "r²SCAN": -0.6, "rev-vdW-DF2": -0.33, "PBE0-D3(BJ)": -0.76}}, "r²SCAN+rVV10": {"zero-point_energies_to_add_eV": {"products": 0.13}, "bare_film": {"M's_neighbours_Å": "O 2.08, O 2.11, O 2.16, O 2.16, O 2.24", "X's_neighbours_Å": "In 2.17, In 2.18, In 2.24, In 2.29", "angles_at_X_from_M_degrees": [97, 101, 135], "distances_Å": {"M–X": 2.24}, "Bader_charges": {"M": 1.89, "X": -1.28}, "gap_at_Γ_eV": {"r²SCAN+rVV10": 1.18, "PBE0-D3(BJ)": 2.91}}, "products": {"distances_Å": {"M–X": 3.29, "M–Y": 2.13, "Y–H": 1.5, "X–H": 0.99}, "Bader_charges": {"M": 1.95, "X": -1.32, "Y": -0.79, "H": 0.66}, "Y's_neighbours_Å": "In 2.13, In 2.21", "other_bonds_changed": {"made": {"In–O": 1, "In(M)–O": 1, "In–F(Y)": 1}, "parted": {"In–O": 3}}, "gap_at_Γ_eV": {"r²SCAN+rVV10": 1.19, "PBE0-D3(BJ)": 2.9}}, "atoms_about_M_in_the_products_Å": "In(M) 0.00 0.00 0.00; O -1.29 1.61 -0.22; O 1.24 -1.51 0.77; F(Y) 1.66 1.05 -0.83; O 0.04 -0.99 -1.89; O 0.78 1.22 1.64; O -2.16 -0.99 -0.27; H(H) 0.84 1.40 -2.03; O(X) 0.27 1.81 -2.74; In 2.09 2.66 0.62; In -0.88 0.22 -3.57; In -1.56 3.08 -1.73; O -2.44 1.51 -2.91; O 4.06 0.52 -1.53; O 2.85 3.40 -1.21; In 1.48 3.58 -2.88; O -0.02 4.50 -1.77; O 2.46 2.53 -4.48", "rates": {"25 °C": {"free_energy_of_reaction_eV": -0.24}, "400 °C": {"free_energy_of_reaction_eV": 0.36}, "900 °C": {"free_energy_of_reaction_eV": 1.13}}}}, {"cell": 3, "atoms_M_and_X": [42, 62], "chosen_for": "being typical", "outcome": "Once put beside the bond, the molecule falls apart with no barrier. It was let go from a structure that the potential had relaxed with the molecule held together, which is no minimum, and which r²SCAN+rVV10 at 400 eV puts about 1.2 eV over the free gas.", "over_the_free_gas_and_the_bare_film_eV": {"products": {"r²SCAN+rVV10": -0.29, "r²SCAN": -0.11, "rev-vdW-DF2": 0.28, "PBE0-D3(BJ)": -0.38}}, "r²SCAN+rVV10": {"zero-point_energies_to_add_eV": {"products": 0.1}, "bare_film": {"M's_neighbours_Å": "O 2.11, O 2.18, O 2.18, O 2.26, O 2.30, O 2.31, O 2.50", "X's_neighbours_Å": "In 2.15, In 2.15, In 2.17, In 2.30", "angles_at_X_from_M_degrees": [99, 107, 121], "distances_Å": {"M–X": 2.3}, "Bader_charges": {"M": 1.96, "X": -1.28}, "gap_at_Γ_eV": {"r²SCAN+rVV10": 1.18, "PBE0-D3(BJ)": 2.91}}, "products": {"distances_Å": {"M–X": 3.7, "M–Y": 2.19, "Y–H": 1.9, "X–H": 0.98}, "Bader_charges": {"M": 2.0, "X": -1.31, "Y": -0.81, "H": 0.66}, "Y's_neighbours_Å": "In 2.19, In 2.25", "other_bonds_changed": {"made": {"In–O": 4, "In–F(Y)": 1}, "parted": {"In–O": 3, "In–O(X)": 1}}, "gap_at_Γ_eV": {"r²SCAN+rVV10": 1.27, "PBE0-D3(BJ)": 3.01}}, "atoms_about_M_in_the_products_Å": "In(M) 0.00 0.00 0.00; O -1.48 0.87 1.31; O 1.44 0.79 1.43; F(Y) 0.25 -1.62 1.45; O -1.54 0.80 -1.38; O 1.95 -0.58 -0.88; O -0.56 -1.54 -1.53; O 0.99 1.92 -0.95; In 2.94 -0.84 0.88; In -2.48 -0.61 2.37; H(H) -1.17 -2.86 1.67; O(X) -2.10 -2.56 1.64; O 2.53 -2.74 1.91; O 0.42 -0.51 4.16; In 1.14 -2.30 3.40; O -0.08 -4.45 1.87; In -3.18 -3.73 0.13; O -2.99 -1.73 4.11; O -4.61 -3.13 1.38; In -3.88 -3.45 3.29; O -2.62 -5.31 1.68", "rates": {"25 °C": {"free_energy_of_reaction_eV": 0.22}, "400 °C": {"free_energy_of_reaction_eV": 0.78}, "900 °C": {"free_energy_of_reaction_eV": 1.5}}}}], "run_times": ["r²SCAN+rVV10 relaxation of the film alone, in VASP, 3 runs (105 atoms): 476 to 621 s each on 16 vCPUs (Intel Xeon).", "a search for the reaction's paths with the learned potential PET-MAD and D3(BJ), 3 runs (107 atoms): 5,247 to 5,759 s each on 8 vCPUs (Intel Xeon).", "r²SCAN+rVV10 search for the saddle and its two sides, in VASP, with the learned potential PET-MAD choosing the steps, 7 runs (107 atoms): 1,811 to 12,250 s each on 16 vCPUs (AMD EPYC, Intel Xeon).", "r²SCAN+rVV10 relaxation of the products, in VASP, with the learned potential PET-MAD choosing the steps, 7 runs (107 atoms): 704 to 1,834 s each on 16 vCPUs (AMD EPYC, Intel Xeon).", "single points in r²SCAN+rVV10, then rev-vdW-DF2, then r²SCAN, then PBE0-D3(BJ), in VASP, 10 runs (2 to 107 atoms): 238 to 11,903 s each on 16 vCPUs (AMD EPYC, Intel Xeon).", "r²SCAN+rVV10 vibrations of the reacting atoms, by finite differences, in VASP, 12 runs (105 to 107 atoms): 1,356 to 6,736 s each on 16 vCPUs (AMD EPYC, Intel Xeon).", "r²SCAN+rVV10 single points with no spin, opposed spins and as a triplet, in VASP, 6 runs (107 atoms): 2,243 to 2,993 s each on 16 vCPUs (AMD EPYC, Intel Xeon).", "r²SCAN+rVV10 relaxation of the film once the gas is taken out, in VASP, with the learned potential PET-MAD choosing the steps, 6 runs (105 atoms): 964 to 3,051 s each on 16 vCPUs (AMD EPYC, Intel Xeon).", "r²SCAN+rVV10 relaxation and vibrations of the free gas, in VASP (2 atoms): 341 s on 16 vCPUs (Intel Xeon)."]}